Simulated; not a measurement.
{"series": "Loss of I from AlIₙH₃₋ₙ as a radical, in the gas", "what_changes": "the number of I ligands, n", "about": "These values are gathered from the members' own records, and the series may have further members that aren't given here. A pair of members is compared in the methods that have both. The methods disagree on it if two put it in opposite orders, each by more than any stated margin, and it's otherwise too close to tell if one is within that margin. Signs are counted likewise. A percentage is null where the mean size is within the margin. Agreement between methods doesn't show that they're right.", "quantities": [{"quantity": "the reaction's enthalpy at 298 K, in kJ/mol", "methods_and_checks": ["Single points, in Gaussian bases, on PBE0-D3(BJ) structures, with shared vibrational and spin–orbit terms. CCSD(T) is in a triple-zeta basis, with MP2's correction to quadruple zeta. A member may never have been made. The check that follows covers only the members that are marked as within it. On 36 measured main-group bond enthalpies (nearly all to H, halogens or alkyls, and none of them to Ga or In), ωB97M-V is off by a mean of 10 kJ/mol (3.1%), and passes the marks that were set beforehand."], "members": [{"member": "AlH2I", "ωB97M-V": 348.7, "PBE0-D3(BJ)": 344.0, "r²SCAN-D4": 342.7, "ωB97M(2)": 354.8, "CCSD(T)": 351.8}, {"member": "AlHI2", "ωB97M-V": 332.2, "PBE0-D3(BJ)": 328.9, "r²SCAN-D4": 326.3, "ωB97M(2)": 340.0, "CCSD(T)": 338.3}, {"member": "AlI3", "ωB97M-V": 314.8, "PBE0-D3(BJ)": 313.1, "r²SCAN-D4": 309.1, "ωB97M(2)": 324.3, "CCSD(T)": 323.6}], "agreement": {"margin": 4.0, "all methods": {"on_each_member's_sign": {"agree": 3, "disagree": 0}, "on_each_pair's_order": {"agree": 3, "disagree": 0}}, "PBE0-D3(BJ) against ωB97M-V": {"on_each_member's_sign": {"agree": 3, "disagree": 0}, "on_each_pair's_order": {"agree": 3, "disagree": 0}, "mean_difference": -3.23, "mean_absolute_difference_as_percent_of_the_mean_size": 1.0, "mean_absolute_difference_in_changes_between_members_as_percent_of_their_mean_size": 8.8}, "r²SCAN-D4 against ωB97M-V": {"on_each_member's_sign": {"agree": 3, "disagree": 0}, "on_each_pair's_order": {"agree": 3, "disagree": 0}, "mean_difference": -5.87, "mean_absolute_difference_as_percent_of_the_mean_size": 1.8, "mean_absolute_difference_in_changes_between_members_as_percent_of_their_mean_size": 0.9}, "ωB97M(2) against ωB97M-V": {"on_each_member's_sign": {"agree": 3, "disagree": 0}, "on_each_pair's_order": {"agree": 3, "disagree": 0}, "mean_difference": 7.8, "mean_absolute_difference_as_percent_of_the_mean_size": 2.4, "mean_absolute_difference_in_changes_between_members_as_percent_of_their_mean_size": 10.0}, "CCSD(T) against ωB97M-V": {"on_each_member's_sign": {"agree": 3, "disagree": 0}, "on_each_pair's_order": {"agree": 3, "disagree": 0}, "mean_difference": 6.0, "mean_absolute_difference_as_percent_of_the_mean_size": 1.8, "mean_absolute_difference_in_changes_between_members_as_percent_of_their_mean_size": 16.8}}}, {"quantity": "the length of the bond that breaks, in Å", "methods_and_checks": ["Relaxed in PBE0-D3(BJ), in the DFT code. On 33 measured gas-phase bond lengths, PBE0-D3(BJ) is off by a mean of 0.009 Å (0.5%), and passes the marks that were set beforehand."], "members": [{"member": "AlH2I", "PBE0-D3(BJ)": 2.473}, {"member": "AlHI2", "PBE0-D3(BJ)": 2.459}, {"member": "AlI3", "PBE0-D3(BJ)": 2.451}]}]}